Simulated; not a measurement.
{"formula": "Rb3Sc3PaS8", "space_group": "R-3m", "property": "relaxed structure and formation energy", "method": {"name": "r²SCAN+rVV10", "program": "dft", "known_error": "On compounds of Pa to Cm in our tests, with or without rVV10, it missed over 50 measured formation enthalpies by 0.07 to 0.08 eV per atom and 147 volumes by 2.2% on average. Its competing phases and elements may have used any of our builds. Put on one zero, their energies agreed within 0.13 meV per atom in nine of ten, but about one magnetic run in fifty ended in another state."}, "notes": ["A learned potential took the relaxation's first steps, and DFT finished it. No distortion of lower symmetry was looked for, except any that an order of spins or orbitals brings, so the crystal may be unstable against one.", "The values with spin–orbit coupling rest on a further run, with no atom moved and the spins started along c. All the others leave it out. With Pa to Cm we haven't tested the coupling's effect on the formation energy against measurement, and it can differ much between functionals and between programs.", "The hull is built from a list of measured and predicted phases of these elements, in the same method. Most of those were relaxed by a learned potential and then loosely by DFT, which in a few left the potential's cell as it was.", "In our tests the cohesive energies of 22 transition metals missed by 0.4 eV per atom on average, and a compound carries its elements' errors in proportion.", "In our tests the cohesive energies of Th to Cm missed by up to 1 eV per atom.", "A label such as S1 counts that element's sites, in the structure's order.", "The formation energy is relative to bcc Rb, hcp Sc (ferromagnetic in r²SCAN+rVV10, unlike the real metal; the moments lower that metal by about 40 meV per Sc atom), tetragonal Pa and orthorhombic S₈.", "Our list of phases has no other structure of this formula, so none was compared.", "Few compounds of Pa have been made, so a missing competing phase is likelier than usual.", "A partly filled 5f shell has several states in r²SCAN, and a calculation can end in one that is up to 0.1 eV per atom above the lowest, with another gap and another ranking of the magnetic orders.", "The moments on protactinium are the spins alone, without the orbital moment, which opposes the spin and is usually as large or larger. The real moments on protactinium, and their order, may be quite different, or they may vanish.", "Protactinium has no stable isotope, so this crystal is radioactive.", "With spin–orbit coupling a gap in r²SCAN+rVV10 is usually too narrow, so it needn't be nearer the real one than the gap without.", "r²SCAN+rVV10 can choose the wrong magnetic order, or give one to a crystal that really has none."], "caution": "Some of these results are doubtful; see the notes after them.", "structure": {"cell": {"a": 7.701, "c": 22.998}, "sites": [["Rb", "9d", 0.5, 0, 0.5], ["Sc", "9e", 0.5, 0, 0], ["Pa", "3a", 0, 0, 0], ["S", "6c", 0, 0, 0.2728], ["S", "18h", 0.1603, 0.8397, 0.6042]], "relaxed_in": "r²SCAN+rVV10", "before_relaxation": {"source": "a calculated one from the Alexandria database", "space_group": "R-3m", "cell": {"a": 7.741, "c": 23.311}, "sites": [["Rb", "9d", 0.5, 0, 0.5], ["Sc", "9e", 0.5, 0, 0], ["Pa", "3a", 0, 0, 0], ["S", "6c", 0, 0, 0.2731], ["S", "18h", 0.1623, 0.8377, 0.6052]]}}, "values": {"formation_energy_eV_per_atom": -1.999, "energy_above_hull_meV_per_atom": 13, "cohesive_energy_eV_per_atom": 5.11, "band_gap_eV": 0.13, "gap_is_direct": true, "least_direct_gap_eV": 0.13, "density_g_per_cm3": 3.71, "volume_Å3_per_atom": 26.24, "magnetic_order": "ferromagnetic", "kind_of_order_is_decided_in_this_method": false, "net_moment_μB_per_formula_unit": 1.0, "formation_energy_with_spin_orbit_eV_per_atom": -2.0, "band_gap_with_spin_orbit_eV": 0.0, "dimensions_of_bonding": 3, "is_polar": false, "nearest_neighbours_Å": {"Sc–S": 2.61, "Pa–S": 2.72, "Rb–S": 3.3}, "neighbours": {"Rb": "6 S at 3.30 Å", "Sc": "6 S (4 at 2.61 and 2 at 2.62 Å) [ScS₆ octahedron, angles 85 to 95°]", "Pa": "6 S at 2.72 Å [PaS₆ octahedron, angles 85 to 95°]", "S1": "3 Sc at 2.62 Å and 3 Rb at 3.30 Å", "S2": "2 Sc at 2.61 Å, 1 Pa at 2.72 Å and 2 Rb at 3.30 Å"}, "shortest_distances_of_other_pairs_Å": {"Rb–Rb": 3.85, "Sc–Sc": 3.85, "Sc–Pa": 3.85}, "lowest_mixture_of_other_formulas": [{"formula": "RbScS2", "space_group": "R-3m", "share_of_atoms": 0.4, "formation_energy_eV_per_atom": -2.024}, {"formula": "Rb2Pa2S5", "space_group": "Cmce", "share_of_atoms": 0.3, "formation_energy_eV_per_atom": -1.844, "structure_is_from": "Alexandria"}, {"formula": "RbSc3S5", "space_group": "Pnma", "share_of_atoms": 0.3, "formation_energy_eV_per_atom": -2.165, "structure_is_by_analogy": true}], "energy_above_that_mixture_meV_per_atom": 13}, "notes_on_the_results": {"notes": ["Another state ties with parallel spins, which are shown by convention.", "Through its 6 S, Sc shares edges with 4 Sc and 2 Pa. Through its 6 S, Pa shares edges with 6 Sc. That count leaves out Rb.", "The relaxed crystal is itself among the listed phases, one from Alexandria.", "The magnetic order is undecided, since the lowest states are too close to rank with confidence. The spins lie 7.7 Å or more apart and hardly couple, so they would be paramagnetic at all but the lowest temperatures.", "The band gap is direct, at Γ. Both edges of the gap belong to the majority spin. r²SCAN puts the filled 5f levels of protactinium too high and the empty ones too low, so the real gap may be much wider than r²SCAN's.", "With spin–orbit coupling any gap is at most 0.03 eV."]}, "run_times": {"relaxation_and_ground_state": ["The learned potential PET-MAD, first guess at the structure, which DFT may not use (15 atoms): 9 s on 4 vCPUs (AMD EPYC).", "r²SCAN+rVV10 single point, 2 runs (15 atoms): 8 s (25 k-points, spin-polarised) and 20 s (4×4×4 k-mesh, light settings) on 4 vCPUs.", "r²SCAN+rVV10 single point, 7 runs (spin-polarised): from 9 s (15 atoms, 4×4×4 k-mesh, light settings) to 52 s (30 atoms, 64 k-points) on 16 vCPUs, summing to 2.6 min.", "r²SCAN+rVV10 relaxation (15 atoms, 100 k-points, spin-polarised, 5 steps): 37 s on 16 vCPUs (Intel Xeon).", "r²SCAN+rVV10 single point with band energies, 3 runs (15 atoms, spin-polarised): from 6 s (50 k-points, bands at 10 k-points) to 20 s (128 k-points, bands at 50 k-points) on 16 vCPUs, summing to 40 s.", "r²SCAN+rVV10+SOC single point with band energies (15 atoms, 50 k-points, bands at 10 k-points): 17 s on 16 vCPUs (AMD EPYC).", "Together these used 70 vCPU-minutes."]}}